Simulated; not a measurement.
{"formula": "Tl4ScPu3S8", "space_group": "R-3m", "property": "refractive index and optical absorption", "method": {"name": "r²SCAN+rVV10 by independent particles, moved to HSE06's gap, without excitons, local fields, phonons or spin–orbit coupling", "program": "dft", "known_error": "We have no test on magnets, and in our tests on 54 other crystals with direct gaps over 1.2 eV, it missed the refractive index measured below the gap by 3% on average."}, "notes": ["Spin–orbit coupling, which is left out, splits a partly filled f shell, and may change the gap and this spectrum markedly.", "The onsets share the error of HSE06's gap. We have no test on such magnets, and in our tests on four magnetic dioxides of actinides HSE06 missed the measured gap by 0.3 eV on average.", "The remaining notes are on the crystal's structure and ground state.", "A partly filled 5f shell has several states in r²SCAN, and a calculation can end in one that is up to 0.1 eV per atom above the lowest, with another gap and another ranking of the magnetic orders.", "r²SCAN puts the filled 5f levels of plutonium too high and the empty ones too low, so the real gap may be much wider than r²SCAN's.", "r²SCAN+rVV10 can choose the wrong magnetic order, or give one to a crystal that really has none."], "caution": "Some of these results are doubtful; see the notes after them.", "values": {"refractive_index_at_long_wavelengths": 2.62, "electronic_permittivity": 6.84, "refractive_index_at_589_nm": 2.93, "refractive_index_at_589_nm_by_polarisation": {"across c": 3.03, "along c": 2.71}, "birefringence_at_long_wavelengths": 0.105, "birefringence_at_589_nm": 0.327, "abbe_number": null, "onset_of_direct_absorption_at_1_per_μm_eV": 2.2, "onset_above_band_gap_eV": 0.01, "onset_of_direct_absorption_at_10_per_μm_eV": 2.34, "direct_absorption_at_589_nm_per_μm": 0, "efficiency_of_an_ideal_solar_cell_0.5_μm_thick_by_direct_absorption_percent": 18.3}, "structure": {"cell": {"a": 8.038, "c": 22.194}, "sites": [["Tl", "3a", 0, 0, 0], ["Tl", "9e", 0.5, 0, 0], ["Sc", "3b", 0, 0, 0.5], ["Pu", "9d", 0.5, 0, 0.5], ["S", "6c", 0, 0, 0.2348], ["S", "18h", 0.1585, 0.8415, 0.5655]], "relaxed_in": "r²SCAN+rVV10", "starting_structure": "a calculated one from the Alexandria database"}, "ground_state": {"method": "r²SCAN+rVV10", "program": "dft", "energy_above_hull_meV_per_atom": 7, "magnetic_order": "antiferromagnetic"}, "notes_on_the_results": {"notes": ["Every transition is moved up by 1.53 eV, which makes the least direct gap 2.20 eV, as in HSE06. That is also its band gap, to within 0.02 eV. The calculated cell, of 32 atoms, is nearly 8 copies of a smaller one, whose bands it folds together, so the least direct gap here may be an indirect gap of that smaller cell.", "The transition across r²SCAN+rVV10's least direct gap is forbidden or nearly so: its Kane energy 2|p|²/m is under 0.01 eV. The first transition at that point whose mean Kane energy is 1 eV or more lies 1.88 eV higher.", "Some polarisation reaches 1 per μm at 2.20 eV, and at 2.54 eV all of them do, a spread of 0.34 eV. By axis, it is first reached at 2.20 eV across c and 2.54 eV along c.", "Up to 9 eV, the mean ε₂, smoothed by 0.1 eV, has peaks of 1.6 at 2.4 eV, 3.9 at 3.2 eV, 3.9 at 4.3 eV and 12 at 6.1 eV.", "The mean index rises by 0.1002 from 656 to 486 nm, for an Abbe number of 19.3, which doesn't count, since the crystal absorbs at or near those wavelengths.", "Sunlight (AM1.5G) offers 10.8 mA/cm² above the band gap of 2.19 eV, of which a film 500 nm thick on a mirror, with no reflection at its front, absorbs 10.5. With only the radiative loss of a perfect absorber with that gap, a film's efficiency would be 18.3%. That is as uncertain as the absorption near the edge.", "The shift exceeds the gap that it corrects, so the strength of the absorption near the edge is uncertain. Where that absorption is strong, the index is uncertain too, even at long wavelengths. In a magnet one shift for all transitions is crude, and those within an ion's own shell, which colour many such crystals, are missing. With Tl and Pu, spin–orbit coupling could lower the edge by anything from almost nothing to about 1.2 eV, and no value from this spectrum is corrected for that. If p, d or f levels of Tl and Pu form a band edge, spin–orbit coupling mixes them, which can brighten a weak or forbidden transition, though not one that parity forbids, and can shrink the spread between polarisations. r²SCAN+rVV10 misplaces the f levels of Pu, so the transitions from or to them are unreliable.", "The remaining notes are on the crystal's structure and ground state.", "The ground state's moments on plutonium are the spins alone, without the orbital moments that spin–orbit coupling brings. The real moments on plutonium, and their order, may be quite different, or they may vanish.", "The ground state's band edges weren't searched for again with spin–orbit coupling, so its gap with that may be too wide."]}, "run_times": {"this_property": ["HSE06 single point with band energies, 2 runs (32 atoms, 16 k-points, bands at 4 k-points, spin-polarised): 15 to 26 min each on 32 vCPUs (Intel Xeon).", "PBEsol+U single point, 2 runs (32 atoms, 4 k-points, spin-polarised): 25 to 54 s each on 4 vCPUs (Intel Xeon).", "PBEsol+U search for the lowest filling of the orbitals (32 atoms, 4 k-points, spin-polarised, light settings): 7.2 min on 4 vCPUs (Intel Xeon).", "r²SCAN+rVV10 single point with independent-particle optics, 2 runs (32 atoms, 50 k-points, spin-polarised): 70 s (1 k-point for the optics, 130 empty bands) and 35 min (231 empty bands, k·p interpolation between the k-points) on 16 vCPUs.", "Together these used 32 vCPU-hours."]}}